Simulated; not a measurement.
{"formula": "IrIn5", "space_group": "Pmma", "property": "Mössbauer parameters", "of": {"nucleus": "193Ir"}, "method": {"name": "r²SCAN", "program": "dft", "known_error": "These runs use's own PAW data, which differ from the ground state's."}, "notes": ["Spin–orbit coupling is left out, which can move the gradients at and beside Ir and In. In our tests it moved some heavy elements' by next to nothing, and Bi's in Bi₂Se₃ by over half."], "values": {"sites": {"Ir": {"isomer_shift_mm_per_s": -0.51, "quadrupole_splitting_mm_per_s": -1.21, "Vzz_1e21_V_per_m2": -7.4, "asymmetry": 0.61, "Vzz_axis": "along a"}}}, "structure": {"cell": {"a": 8.874, "b": 4.182, "c": 7.378}, "sites": [["Ir", "2e", 0.25, 0, 0.1987], ["In", "2a", 0, 0, 0], ["In", "2e", 0.25, 0, 0.5704], ["In", "2f", 0.25, 0.5, 0.9102], ["In", "4j", 0.06, 0.5, 0.3139]], "relaxed_in": "r²SCAN", "starting_structure": "a calculated one from the Alexandria database"}, "ground_state": {"method": "r²SCAN", "program": "dft", "energy_above_hull_meV_per_atom": 16, "magnetic_order": "none"}, "notes_on_the_results": {"notes": ["The parameters are for atoms at rest. Velocities are for the γ ray of 73 keV. The splitting has the sign of eQVzz, for the ground level's tabulated quadrupole moment Q of +751 mb (Stone, IAEA, INDC(NDS)-0833, 2021).", "At Ir, a coarser mesh of k-points changes the quadrupole splitting by 0.09 mm/s.", "By Löwdin's projections in the DFT code, Ir's d orbitals hold 8.23 electrons, and dxy + dx²−y² − (dxz + dyz)/2 − dz² is +0.05, with z along the axis of Vzz. These counts move charge from anions to cations, so they compare only between sites with like neighbours, and to about 0.03 electron. A positive imbalance makes Vzz more positive, but uneven p orbitals, which aren't counted, often outweigh it.", "The isomer shift is against Ir metal, from the density at the nucleus by a straight line that is fitted to the measured shifts of 7 sites. So few sites make the known error itself unsure, and five of them are complex ions, which we calculated in salts of our own choice."]}, "run_times": {"this_property": ["r²SCAN single point with electric field gradients (12 atoms, 660 k-points): 2.0 min on 4 vCPUs (Intel Xeon).", "r²SCAN single point with electric field gradients on a coarser k-mesh as a check (12 atoms, 320 k-points): 26 s on 4 vCPUs (Intel Xeon).", "r²SCAN single point (12 atoms, 320 k-points): 15 s on 16 vCPUs (AMD EPYC).", "Together these used 14 vCPU-minutes."]}}